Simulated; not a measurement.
{"formula": "SrPu3Br8", "space_group": "R-3m", "property": "band gap", "method": {"name": "HSE06, without phonons or spin–orbit coupling", "program": "dft", "known_error": "We have no test on such magnets, and in our tests on four magnetic dioxides of actinides HSE06 missed the measured gap by 0.3 eV on average."}, "notes": ["HSE06 with spin–orbit coupling isn't set up here for magnets.", "Spin–orbit coupling, which is left out, splits a partly filled f shell, and may change this gap markedly.", "The remaining notes are on the crystal's structure and ground state.", "A partly filled 5f shell has several states in r²SCAN, and a calculation can end in one that is up to 0.1 eV per atom above the lowest, with another gap and another ranking of the magnetic orders. In our tests, r²SCAN's volumes for metals with moments on plutonium ran from 6% too small to 10% too large. In our tests, r²SCAN put plutonium's dihalides, Pu₂Cl₅ and Pu₂Br₅ 50 to 150 meV per atom below mixtures of the metal and the trihalide. That is doubtful, since a study of the phase diagram of Pu and PuCl₃ found no lower chloride (Los Alamos report LADC-5728).", "The ground state's moments on plutonium are the spins alone, without the orbital moments that spin–orbit coupling brings. The real moments on plutonium, and their order, may be quite different, and in many such metals they vanish.", "DFT can miss strong correlation in the 5f bands of plutonium, so the real states at the Fermi level may be quite different.", "Without a U, r²SCAN+rVV10 can turn an insulating oxide or halide with moments into a metal.", "r²SCAN+rVV10 can give a metal moments that are too large, or that the real one lacks, and can choose the wrong order."], "caution": "The crystal's structure or ground state is in some doubt; see the notes after the results.", "structure": {"cell": {"a": 8.985, "c": 17.748}, "sites": [["Sr", "3a", 0, 0, 0], ["Pu", "9e", 0.5, 0, 0], ["Br", "6c", 0, 0, 0.247], ["Br", "18h", 0.1654, 0.8346, 0.5795]], "relaxed_in": "r²SCAN+rVV10", "starting_structure": "a calculated one from the Alexandria database"}, "values": {"band_gap_eV": 1.12, "gap_type": "direct", "valence_top_at": "Γ", "conduction_bottom_at": "Γ", "least_direct_gap_eV": 1.12, "band_gap_with_spin_orbit_eV": null}, "ground_state": {"method": "r²SCAN+rVV10", "program": "dft", "energy_above_hull_meV_per_atom": 60, "band_gap_eV": 0.0, "band_gap_with_spin_orbit_eV": 0.0, "magnetic_order": "ferromagnetic", "kind_of_order_is_decided_in_this_method": false}, "notes_on_the_results": {"notes": ["Both edges belong to the majority spin.", "The structure was relaxed as a metal's, since r²SCAN+rVV10 leaves it no gap.", "The remaining notes are on the crystal's structure and ground state.", "The magnetic order is undecided, since the lowest states are too close to rank with confidence.", "The gap depends on the order: in r²SCAN+rVV10 and on the same k-points, another state, with opposed spins and no net moment, has a gap of 0.21 eV.", "Spin–orbit coupling takes the ground state's density of states at the Fermi level from 0.11 to 0.35 per eV per atom."]}, "run_times": {"this_property": ["HSE06 single point with band energies (12 atoms, 50 k-points, bands at 3 k-points, spin-polarised): 3.8 min on 16 vCPUs (AMD EPYC).", "HSE06 single point with band energies (12 atoms, 50 k-points, bands at 3 k-points, spin-polarised): 5.5 min on 32 vCPUs (Intel Xeon).", "PBEsol+U single point, 2 runs (12 atoms, 9 k-points, spin-polarised): 17 to 18 s each on 4 vCPUs (Intel Xeon).", "PBEsol+U search for the lowest filling of the orbitals (12 atoms, 9 k-points, spin-polarised, light settings): 33 s on 4 vCPUs (Intel Xeon).", "Together these used 4.0 vCPU-hours."]}}